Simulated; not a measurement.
{"formula": "Sn(IO3)4", "space_group": "P-1", "property": "point defect", "of": {"defect": "Al on Sn's site"}, "method": {"name": "HSE06 supercell at one k-point, with the atoms held where r²SCAN+rVV10 left them after a search in PBEsol, and corrected for its size", "program": "VASP 6.6.1, with our DFT code for the band gap and the permittivities, and pydefect 0.10.1 for the correction", "known_error": "Only two deep acceptors' levels were checked, which were 0.06 and 0.13 eV deeper than measured; it binds localised holes less deeply than our study in r²SCAN, by up to 2 eV in the widest gaps."}, "notes": ["Charges from +3 to −1 were calculated, in a supercell of 68 atoms whose images lie 10.3 Å apart. There, at one mean-value k-point, away from Γ, VASP relaxed 15 defect structures with PBEsol, and then, with r²SCAN+rVV10, the best at each charge that the defect held. A relaxation stops, often at its first step in the second functional, once it is predicted to gain under 4 meV more in the first or 8 meV in the second, and that gain is counted. One that runs out of steps may have up to 50 meV left. The size correction (after Kumagai and Oba) uses a static permittivity of 8.3 to 13.5 by axis.", "Only the nearest neighbours are listed, so longer bonds may be left out.", "The remaining notes are on the crystal's structure and ground state.", "The gap in r²SCAN+rVV10 is typically 20 to 30% too narrow, by our tests."], "caution": "Some of these results are doubtful; see the notes after them.", "structure": {"cell": {"a": 5.054, "b": 6.196, "c": 8.338, "alpha": 88.43, "beta": 88.81, "gamma": 89.26}, "sites": [["Sn", "1a", 0, 0, 0], ["I", "2i", 0.0142, 0.2946, 0.6544], ["I", "2i", 0.4969, 0.2293, 0.2598], ["O", "2i", 0.1435, 0.2515, 0.8605], ["O", "2i", 0.1585, 0.563, 0.6209], ["O", "2i", 0.2143, 0.0563, 0.2], ["O", "2i", 0.2672, 0.1377, 0.5533], ["O", "2i", 0.3057, 0.7996, 0.9261], ["O", "2i", 0.3479, 0.4818, 0.2094]], "relaxed_in": "r²SCAN+rVV10", "starting_structure": "a measured one from the Crystallography Open Database"}, "values": {"host_band_gap_eV": 4.21, "stable_charges": null, "transition_levels": [{"charges": "+2/-1", "above_valence_band_eV": null, "below_conduction_band_eV": null}]}, "ground_state": {"method": "r²SCAN+rVV10", "program": "our DFT code", "energy_above_hull_meV_per_atom": 4, "magnetic_order": "none"}, "notes_on_the_results": {"notes": ["VASP then ran HSE06 on four of the defect's structures and on the perfect cell, with the atoms held. Those are the states that were stable in r²SCAN or might become so, and the hybrid hasn't tested any other charge. The valence-band top is the perfect cell's highest level, moved by r²SCAN's step from its k-point to the true top, and the gap of 4.2 eV is HSE06's by our DFT code. These values leave out spin–orbit coupling, which narrows the ground state's gap by 0.04 eV.", "The study in r²SCAN has these doubts. The closed shell at a charge of +1 came out unstable beside a stable open one, from whose structure it wasn't started. So a lower form or spin of it may have been missed, and its energy and levels aren't settled. By this method a hole also traps itself in the perfect crystal, by 0.45 eV, so no more than the rest of its depth binds it to the defect. The hybrid ran only on its structures, so a level beside a charge of +1 isn't settled here either.", "As the Fermi level rises through the gap, the defect's charge seems to go from +2 to −1. (+2/−1) isn't settled: at a charge of 0, the study in r²SCAN, with self-interaction taken out, traps its hole, and the hybrid binds it less than that study does, and by under 0.6 eV if at all, on a structure from that study. Whatever that state's energy, the charges +1 and −1 cross 0.39 eV above the valence-band top and 3.82 eV below the conduction-band bottom, so the acceptor level is at least that deep. The charge of +2 may not be stable at all, since the state at a charge of 0 may lie lower.", "Counting from the valence-band top, the study from r²SCAN+rVV10's energies, in the same gap, has (+2/0) unsettled at 0.36 eV; (0/−1) at 0.85 eV. That study's energy at a charge of 0 isn't plain r²SCAN's, whose self-interaction tends to spread a carrier. The trapped hole's energy is taken from its orbital, as calculated in the same structure without that carrier. Not all of that study's levels are settled.", "At a charge of −1, it has 6 O at 1.90 to 1.93 Å, where Sn had 6 O at 2.05 Å. At a charge of +2, with one unpaired electron and 95% of the atoms' spin on two O, it has 6 O at 1.82 to 2.00 Å, where Sn had 6 O at 2.05 Å, and lies 0.4 Å off the site, and 2 O atoms have moved 0.7 Å off their sites, and two O have formed a bond of 1.38 Å.", "At a charge of +2, HSE06 leaves a force of 1.9 eV/Å, net of any in the perfect cell, on an atom, so that state might gain up to some tenths of an eV by relaxing. With self-interaction taken out, the study in r²SCAN traps a hole 0.85 eV from the valence-band top, at a charge of 0. Methods can differ by half an eV or more on such a carrier, even on one structure.", "These further numbers aren't settled. A state at a charge of 0 isn't counted, since a carrier is bound less than in r²SCAN with its self-interaction taken out. If it is counted, then by HSE06's own states, at +2, +1, 0 and −1, the metastable (0/−1) lies 0.29 eV above the valence-band top, and (+2/−1) lies 0.57 eV above the valence-band top.", "HSE06 often makes so wide a gap too narrow, by a few tenths of an eV or, in the widest, by over 2 eV, so levels may lie further from one edge or both than is given, and one just inside the true gap may be missed."]}, "run_times": {"this_property": ["Our DFT code, r²SCAN single point (17 atoms, 36 k-points): 15 s on 4 vCPUs (AMD EPYC).", "Our DFT code, r²SCAN single point (17 atoms, 144 k-points): 12 s on 16 vCPUs (AMD EPYC).", "Our DFT code, r²SCAN single point with band energies, 3 runs (17 atoms, 36 k-points): from 8 s (bands at 30 k-points) to 17 s (bands at 131 k-points) on 16 vCPUs (AMD EPYC), summing to 35 s.", "Our DFT code, HSE06 single point with band energies (17 atoms, 24 k-points, bands at 5 k-points): 77 s on 16 vCPUs (AMD EPYC).", "Our DFT code, r²SCAN single point with band energies (17 atoms, 72 k-points, bands at 4 k-points): 8 s on 16 vCPUs (AMD EPYC).", "Our DFT code, r²SCAN DFPT Γ-point phonons, permittivity and Born charges with their ground state (17 atoms, 36 k-points, further k-points of its own for the field's response): 36 s on 16 vCPUs (AMD EPYC).", "pydefect, finite-size charge corrections, 25 runs: 2 to 3 s each on 4 vCPUs, summing to 54 s.", "Its runs, timed or not, include those on the perfect crystal, and the semilocal search for the defect's structures."]}}